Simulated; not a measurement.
{"material": "amorphous Al₅₄Ti₄₆ oxide", "family": "amorphous high-κ oxides", "design": {"base": "Al", "second": "Ti", "second_percent": 46, "third": null, "third_percent": 0, "fourth": null, "fourth_percent": 0, "nitrogen": 0}, "nominal_atomic_percent": {"Al": 19.78, "O": 63.37, "Ti": 16.85}, "method": "The learned potential PET-MAD-S 1.6 cooled 6 melts of about 101 atoms (starting temperature 3000 to 3500 K) at 67 to 76 K/ps, with its pressure corrected to DFT's, to 45% of their starting temperature, and then to 300 K in a few ps. r²SCAN+rVV10 then relaxed each glass's atoms and volume at 0 K. Springs kept the hot anions from pairing. So fast a quench leaves more disorder than a real glass has, and the composition may really crystallise or unmix. VASP then calculated the cells in r²SCAN+rVV10 at one k-point, without spin. A cell counts as relaxed if no force is over 0.15 eV/Å. A learned potential proposes how the ions follow a strain or a field, and directions in which it slides are pinned. That can leave one cell's modulus a fifth too high. The moduli are Voigt's averages, an upper bound. Neighbours are counted within 1.32 times the cation's usual distance to its three nearest anions, and their means are over the cations. The mean bond length averages each kind of bond's median. The formation energy is from the elements' crystals and molecules, whose runs had their own cutoff and k-meshes, with no correction. The electrons' responses are plain r²SCAN's. The spectrum is of independent electrons on a finer mesh, with the empty bands raised by HSE06's shift. Tauc's line is fitted where α is 30,000 to 200,000 per cm, and no gap is given where it ends well below the cells' lowest transitions. The index is at 633 nm, from ε∞ in a finite field, with that spectrum's dispersion.", "check_against_measurements": {"summary": "Against measurements on dense films and bulk glasses of oxides and oxynitrides, this method's mean error, and its root-mean-square error in a change, were: density 1% low and 5% (45 cases); Young's modulus 18% low and 21% (29 cases); index 1% high and 3% (34 cases); dielectric constant κ 3% low and 37% (76 cases); Tauc gap 13% low and 23% (31 cases, and 1 with no value). Over amorphous materials of all sorts, they were 1% high and 2% for 50 bond lengths, and 1% high and 13% for 53 coordination numbers. No formation energy or thermal conductivity was compared.", "properties": {"density": {"bar": "met", "least_change_taken_as_resolved": "12%"}, "Young's modulus": {"bar": "missed, with an error in a change of 21% (23% among films), against a bar of 11% and 64% for predicting no change", "least_change_taken_as_resolved": "26%"}, "refractive index": {"bar": "missed, with an error in a change of 4.1% among films, against a bar of 3.5% and 19% for predicting no change", "least_change_taken_as_resolved": "7%"}, "dielectric constant κ": {"bar": "missed, with an error in a change of 37% (45% among films), against a bar of 15% and 90% for predicting no change", "least_change_taken_as_resolved": "57%"}, "Tauc gap": {"bar": "missed, with an error in a change of 23%, against a bar of 9% and 39% for predicting no change", "least_change_taken_as_resolved": "26%"}, "mean bond length": {"bar": "missed, with an error in a change of 2.7% among films, against a bar of 2% and 22% for predicting no change", "least_change_taken_as_resolved": "4%"}, "mean coordination number": {"bar": "missed, with an error in a change of 13% (15% among films), against a bar of 10% and 69% for predicting no change", "least_change_taken_as_resolved": "17%"}}}, "density_g_per_cm3": {"mean": 3.551, "standard_error": 0.026, "cells": 6}, "youngs_modulus_gpa": {"mean": 140.502, "standard_error": 6.318, "cells": 6}, "refractive_index": {"mean": 2.043, "standard_error": 0.015, "cells": 4}, "static_dielectric_constant": {"mean": 16.208, "standard_error": 0.915, "cells": 4}, "tauc_gap_ev": {"mean": 4.228, "standard_error": 0.037, "cells": 4}, "mean_coordination": {"mean": 5.117, "standard_error": 0.046, "cells": 6}, "mean_bond_length_angstrom": {"mean": 1.877, "standard_error": 0.004, "cells": 6}, "formation_energy_ev_per_atom": {"mean": -3.248, "standard_error": 0.004, "cells": 6}, "reuss_lower_bound_on_youngs_modulus_gpa": 131.053, "neighbours": {"Al": {"O": {"number": 4.7, "median_distance_angstrom": 1.813}}, "O": {"Al": {"number": 1.469, "median_distance_angstrom": 1.813}, "Ti": {"number": 1.49, "median_distance_angstrom": 1.94}}, "Ti": {"O": {"number": 5.608, "median_distance_angstrom": 1.94}}}, "spectrum": {"note": "Near and below the gap it includes the defect states that so fast a quench leaves.", "photon_energy_ev": [3.2, 3.7, 4.2, 4.7, 5.2, 5.7, 6.2, 6.7, 7.2], "epsilon_2": [0.0, 0.0, 0.033, 0.594, 2.175, 3.632, 4.084, 3.874, 3.705]}, "notes_on_the_results": {"remarks": ["HSE06's highest filled and lowest empty levels at Γ, which may be a defect's, lie 4.34, 4.05, 4.09, 4.23 eV apart in the cells. It puts the six levels on each side of the gap 1.25 eV further apart, on average, than r²SCAN does.", "Tauc's line is fitted to the cells' mean r²SCAN spectrum of independent electrons, raised by that much, where α is 30,000 to 200,000 cm⁻¹. α first reaches 10,000 cm⁻¹ at 4.35 eV and 100,000 cm⁻¹ at 4.90 eV.", "The cells' own indices are 2.040, 2.084, 2.019, 2.027, and those cells' mean density is 3.549 g/cm³."]}, "run_times": ["melt and quench on the learned potential PET-MAD-S 1.6 (with VASP's single points, to correct its pressure), 6 runs (101 atoms): 3,215 to 3,490 s each on 4 vCPUs (Intel Xeon).", "r²SCAN+rVV10 relaxation in VASP, 6 runs (101 atoms): 420 to 5,293 s each on 16 vCPUs (AMD EPYC, Intel Xeon).", "r²SCAN response to a field in VASP, 4 runs (101 atoms): 870 to 1,625 s each on 16 vCPUs (AMD EPYC, Intel Xeon).", "r²SCAN+rVV10 force constants in VASP, 4 runs (101 atoms): 547 to 1,170 s each on 16 vCPUs (AMD EPYC, Intel Xeon).", "r²SCAN+rVV10 elastic constants in VASP, 6 runs (101 atoms): 766 to 2,235 s each on 16 vCPUs (AMD EPYC, Intel Xeon).", "HSE06 levels in VASP, 4 runs (101 atoms): 155 to 399 s each on 16 vCPUs (AMD EPYC, Intel Xeon).", "r²SCAN optical spectrum in VASP, 4 runs (101 atoms): 462 to 863 s each on 16 vCPUs (AMD EPYC, Intel Xeon)."]}